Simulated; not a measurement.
{"formula": "C26H36Al2Cl6N2", "space_group": "P-1", "property": "Bader charges", "method": {"name": "r²SCAN+rVV10, with Bader's analysis of the density", "program": "our DFT code", "known_error": "In our tests on over 100 crystals, our DFT code's and VASP's mean charges of an element differed by 0.01 e in the median, and by about 0.3 e at most, in perchlorates, where our DFT code's match a calculation with all the electrons."}, "notes": ["Sites are numbered by element in the order of the structure's list, and are given only where an element's atoms differ by 0.05 e or more.", "A Bader charge is not an oxidation state: in a salt it's usually smaller, and in an alloy it also counts how the atoms share the space.", "Our own script averages the atoms' charges, and gives any maximum of the density on a bond between two like atoms of a non-metal or metalloid to those atoms."], "caution": "The crystal's structure or ground state is in some doubt; see the notes after the results.", "values": {"mean_charges_e": {"N": -1.44, "H": 0.03, "Al": 2.47, "C": 0.07, "Cl": -0.82}, "charges_of_unlike_sites_e": {"H1": 0.01, "H2": 0.0, "H3": -0.01, "H4": 0.02, "H5": 0.05, "H6": 0.03, "H7": 0.16, "H8": 0.01, "H9": 0.01, "H10": 0.0, "H11": 0.01, "H12": -0.01, "H13": 0.08, "H14": 0.03, "H15": 0.06, "H16": 0.01, "H17": 0.02, "H18": 0.02, "C1": 0.22, "C2": -0.01, "C3": -0.02, "C4": 0.69, "C5": -0.02, "C6": 0.01, "C7": 0.08, "C8": 0.07, "C9": -0.01, "C10": -0.02, "C11": -0.03, "C12": -0.02, "C13": -0.02}, "mean_basin_volumes_Å3": {"N": 12.2, "H": 6.7, "Al": 4.4, "C": 9.4, "Cl": 34.8}}, "structure": {"cell": {"a": 8.235, "b": 9.214, "c": 10.799, "alpha": 80.97, "beta": 78.59, "gamma": 65.95}, "sites": [["N", "2i", 0.1136, 0.0456, 0.349], ["H", "2i", 0.0546, 0.3755, 0.6755], ["H", "2i", 0.0375, 0.297, 0.5431], ["H", "2i", 0.0133, 0.6741, 0.7106], ["H", "2i", 0.0717, 0.5687, 0.934], ["H", "2i", 0.0828, 0.2138, 0.8817], ["H", "2i", 0.134, 0.5232, 0.4048], ["H", "2i", 0.1743, 0.0122, 0.5284], ["H", "2i", 0.1623, 0.4213, 0.8245], ["H", "2i", 0.1916, 0.6026, 0.1197], ["H", "2i", 0.2306, 0.7512, 0.3395], ["H", "2i", 0.3053, 0.4884, 0.8768], ["H", "2i", 0.2677, 0.6948, 0.547], ["H", "2i", 0.3, 0.9619, 0.9638], ["H", "2i", 0.2977, 0.494, 0.5959], ["H", "2i", 0.3307, 0.7064, 0.8977], ["H", "2i", 0.358, 0.516, 0.219], ["H", "2i", 0.3488, 0.6896, 0.1177], ["H", "2i", 0.4194, 0.5831, 0.6533], ["Al", "2i", 0.3413, 0.0726, 0.2724], ["C", "2i", -0.0013, 0.0404, 0.2658], ["C", "2i", 0.0162, 0.8921, 0.2334], ["C", "2i", 0.0404, 0.6408, 0.3732], ["C", "2i", 0.0798, 0.0149, 0.4696], ["C", "2i", 0.093, 0.103, 0.8521], ["C", "2i", 0.122, 0.813, 0.7815], ["C", "2i", 0.1401, 0.6565, 0.7409], ["C", "2i", 0.1438, 0.7318, 0.285], ["C", "2i", 0.1714, 0.5268, 0.8508], ["C", "2i", 0.2157, 0.9606, 0.899], ["C", "2i", 0.2315, 0.817, 0.8626], ["C", "2i", 0.2678, 0.6298, 0.1783], ["C", "2i", 0.2895, 0.6041, 0.6275], ["Cl", "2i", 0.3017, 0.2061, 0.095], ["Cl", "2i", 0.3892, 0.1907, 0.406], ["Cl", "2i", 0.4823, 0.1695, 0.7364]], "relaxed_in": "r²SCAN+rVV10", "starting_structure": "a measured one from the Crystallography Open Database"}, "ground_state": {"method": "r²SCAN+rVV10", "program": "our DFT code", "energy_above_hull_meV_per_atom": 120, "magnetic_order": "none"}, "notes_on_the_results": {"notes": ["The remaining notes are on the crystal's structure and ground state.", "Its volume ends 6% smaller than in the measured structure from which it began. The calculation leaves out thermal and zero-point expansion.", "In our tests on crystals of molecules, so narrow a gap in r²SCAN+rVV10 was typically 25 to 40% narrower than HSE06's, which may itself be too narrow."]}, "run_times": {"this_property": ["Our DFT code, r²SCAN+rVV10 single point with Bader charges (72 atoms, 60 k-points): 37 s on 16 vCPUs (AMD EPYC)."]}}